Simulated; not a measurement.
{"formula": "Zr2Ir2Ga", "space_group": "Immm", "property": "plasma frequency and Fermi velocity", "method": {"name": "r²SCAN", "program": "The DFT code and BoltzTraP2 26.3.1", "known_error": "In our tests on 28 metals, its plasma frequencies missed the measured ones by 13% in the median and were mostly too high, most of all in the magnets Fe and FeSn, at 1.7 and 2.6 times the measured."}, "notes": ["BoltzTraP2 interpolated the bands from 356 irreducible k-points. The sums over the Fermi surface are at 300 K, without spin–orbit coupling. The plasma frequency is Drude's, unscreened. All electrons are taken to have one mean free path λ, which isn't calculated. Correlations that make electrons heavier are left out."], "structure": {"cell": {"a": 4.153, "b": 5.578, "c": 7.785}, "sites": [["Zr", "4i", 0, 0, 0.3012], ["Ir", "4g", 0, 0.2622, 0], ["Ga", "2b", 0, 0.5, 0.5]], "relaxed_in": "r²SCAN", "starting_structure": "a calculated one from the Alexandria database"}, "values": {"plasma_frequency_eV": 4.23, "rms_fermi_velocity_1e5_m_per_s": 4.12, "resistivity_times_mean_free_path_1e-16_ohm_m2": 12.5, "lowest_plasma_frequency_eV": 3.3, "highest_plasma_frequency_eV": 5.04, "resistivity_times_mean_free_path_along_best_axis_1e-16_ohm_m2": 9.65, "resistivity_times_mean_free_path_along_worst_axis_1e-16_ohm_m2": 18.3}, "ground_state": {"method": "r²SCAN", "program": "dft", "energy_above_hull_meV_per_atom": 72, "magnetic_order": "none"}, "notes_on_the_results": {"notes": ["The plasma frequency is 5.04 eV along a, 4.16 along c and 3.30 along b, with a root mean square of 4.23. On their own k-mesh, these sums have 0.73 states per eV and atom at the Fermi level.", "The resistivity times λ is 9.65 × 10⁻¹⁶ Ω m² along a, 12.3 along c and 18.3 along b, with a harmonic mean of 12.5."]}, "run_times": {"this_property": ["r²SCAN single point with band energies, 3 runs (5 atoms, 576 k-points): from 25 s (bands at 152 k-points) to 29 s (bands at 320 k-points) on 4 vCPUs (Intel Xeon), summing to 83 s.", "BoltzTraP2, band interpolation and Boltzmann transport, 2 runs (5 atoms, 4 bands): 5 s (152 irreducible k-points) and 7 s (356 irreducible k-points) on 4 vCPUs (Intel Xeon).", "Together these used 6.3 vCPU-minutes."]}}